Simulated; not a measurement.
{"fragment": "RuH2(PF3)4", "formula": "RuP4H2F12", "covered_by": "Ru*, 36 in the cell, or 22.3 a nm²", "face": "RuAl(100)", "about": "Part of a network of reactions for the thermal atomic layer deposition of RuAl on itself. The slab was cut from the crystal at rev-vdW-DF2's lattice (a = 2.993 Å), and is 8.8 Å thick, with its lowest 57% of atoms held and Al outermost. In rev-vdW-DF2 it had the lowest surface energy of 8 endings of 5 low-index faces that aren't polar, each in its smallest cell, at chemical potentials midway between those of the film's equilibria with its two neighbouring solids. In rev-vdW-DF2's tests of this slab with Cl, CO and an adatom, a finer k-mesh than the energies' moved an energy of adsorption by up to 0.02 eV (0.9%), a wider cell (where the site was the same) by 0.02 eV (0.9%), and more held layers by 0.02 eV (1.2%), where the percentages are of those energies' mean size.", "method": "Plane-wave PAW DFT in our DFT code. rev-vdW-DF2 made the structures and vibrations, from starts that learned potentials proposed, and r²SCAN+rVV10, optB88-vdW and RPBE are single points on those structures. optB88-vdW is close kin to rev-vdW-DF2, so their agreement shows little. RPBE has no dispersion, so it binds large fragments too weakly, to the slab and to each other. A star marks what is adsorbed. Energies are electronic, with no zero-point energy unless they say so. PET-MAD ran with D3 dispersion. The slab is Al72Ru54, with its lowest 72 atoms held, in a cell of 1.61 nm² by 32.5 Å, with a dipole correction. Its k-mesh is 2×2 shifted for structures and 3×3 for energies, which are extrapolated from a Gaussian smearing of 0.2 eV. Each energy had a search for lower electronic states. rev-vdW-DF2's also tested for a magnet, and the other methods have spin only where it found one. In a bond or a structure the slab's atoms are marked (s) and the layer's (l), and z is from the slab's highest atom under the layer alone. Atoms count as bonded within 1.22 times the sum of their covalent radii plus 0.1 Å, and hollows of different stacking aren't told apart. The layer serves as the surface. Its atoms stay near their places in the lowest arrangement found in which all touch the slab, and none of the slab's moves by over about 1.8 Å. Each energy is taken against that layer alone. Whatever the equation names is added to the whole layer. Whether such a layer would form, or last at a process's temperature, isn't tested here.", "the_layer_alone_in_rev-vdW-DF2": {"copies_by_their_bonds": {"Ru to 4 Al and 1 Ru": 18, "Ru to 1 Al": 10, "no bond to the slab": 8}, "contacts_of_bonding_length_between_copies": {"Ru–Ru": 124}}, "known_errors": ["Against 9 binding energies of H, O and small molecules on Ru, Rh and Ir, derived from measurements, the mean absolute error was 0.33 eV (29% of the mean size) in rev-vdW-DF2, 0.49 (43%) in r²SCAN+rVV10, 0.33 (29%) in optB88-vdW and 0.29 (25%) in RPBE. In rev-vdW-DF2, all of them were too strong. RPBE's error is mostly that of NH₃ and two alkanes, which it binds too weakly or not at all. In rev-vdW-DF2, 7 differences between them of over 0.2 eV (0.61 on average) were 25% off, and 100% had the right sign. So rev-vdW-DF2 missed our pass mark (0.2 eV and 25%, with differences under 50% off and 85% right in sign). Trends between faces are barely tested. No measured case had a halogen, a precursor or a large ligand, or was on Mo or a compound.", "In all 26 whole reactions that were checked against tabulated enthalpies (of metal halides, carbonyls and RuO₄), all four methods put the way from the gaseous precursor to the film too far uphill, by a mean 1.6 to 1.9 eV a molecule (47% to 57% of the mean size). Their spread doesn't show this error, and how it's shared among the steps is unknown.", "That check is of clean faces. Among spectators only two values were checked, water's binding among O on Ru and CO's barrier to burning among O on Rh (with 0.44 of a layer, against the measured 0.5), and the mean absolute error was 0.18 eV (20% of the mean size) in rev-vdW-DF2, 0.33 (37%) in r²SCAN+rVV10, 0.18 (21%) in optB88-vdW and 0.27 (30%) in RPBE. These are too few for a pass.", "A lower arrangement may exist. A fragment that is no step's reactant has seldom had such a start.", "Of 161 random states and tops on covered faces, a search twice as long from another seed found one lower by over 0.1 eV for 29 (18%), by 1.12 eV at most, and only a higher one for 25. It found one for 1 of the 2 that had none.", "In 14 random cases with no spin in the narrower cells, VASP's r²SCAN+rVV10 gave the saddles' heights over their two ends within 0.008 eV of this program's on average (1.0% of their mean size), and 0.04 eV at worst."], "search": "The learned potential PET-MAD relaxed 112 starts, and then 96 changes to the lowest. The starts brought the free molecule down onto the layer, so a lower form may lie behind a barrier. Another learned potential relaxed the lowest again, with more starts. DFT relaxed 3 of the proposed structures.", "outcome": "No minimum was found in which it and the layer both stay whole. In rev-vdW-DF2 the lowest of the starts that broke gave RuH2(PF2)(PF3)2* + PF3* + F*.", "run_times": ["a search for a fragment's layers with the learned potential PET-MAD (164 atoms): 3,886 s on 16 vCPUs (AMD EPYC).", "anneals by molecular dynamics, and relaxations with a learned potential, and not DFT (162 atoms): 92 s on one shared H100.", "relaxations with a learned potential, and not DFT, 2 runs (162 to 181 atoms): 1 to 48 s each on one shared H100.", "rev-vdW-DF2 relaxation of a slab in our DFT code, 5 runs (162 to 181 atoms): 983 to 8,258 s each on 16 vCPUs (AMD EPYC, Intel Xeon).", "rev-vdW-DF2 single point on a slab in our DFT code, with a search for lower electronic states, 2 runs (162 atoms): 1,925 to 2,293 s each on 32 vCPUs (AMD EPYC, Intel Xeon).", "a search for a fragment's poses with the learned potential PET-MAD (181 atoms): 1,998 s on 16 vCPUs (Intel Xeon).", "a run of our DFT code that needed more memory (181 atoms): 6,439 s on 16 vCPUs (Intel Xeon).", "rev-vdW-DF2 relaxation of a slab in our DFT code (181 atoms): 4,918 s on 32 vCPUs (Intel Xeon).", "r²SCAN+rVV10 single point on a slab in our DFT code, with a search for lower electronic states (162 atoms): 618 s on 32 vCPUs (AMD EPYC).", "optB88-vdW single point on a slab in our DFT code, with a search for lower electronic states (162 atoms): 279 s on 32 vCPUs (AMD EPYC).", "RPBE single point on a slab in our DFT code, with a search for lower electronic states (162 atoms): 319 s on 32 vCPUs (AMD EPYC).", "rev-vdW-DF2 single point on a slab in our DFT code, with a search for lower electronic states (162 atoms): 372 s on 16 vCPUs (AMD EPYC)."]}